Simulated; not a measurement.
{"formula": "V(OH)3", "space_group": "P-1", "property": "relaxed structure and formation energy", "method": {"name": "r²SCAN+U (U = 1 eV on V)", "program": "dft", "known_error": "On oxides and halides with a U in our tests, it missed measured formation enthalpies by 0.03 eV per atom and volumes by 1% on average. Its competing phases and elements may have used any of our builds. Put on one zero, their energies agreed within 0.13 meV per atom in nine of ten, but about one magnetic run in fifty ended in another state."}, "notes": ["A learned potential took the relaxation's first steps, and DFT finished it. No distortion of lower symmetry was looked for, except any that an order of spins or orbitals brings, so the crystal may be unstable against one.", "The hull is built from a list of measured and predicted phases of these elements, in the same method. Most of those were relaxed by a learned potential and then loosely by DFT, which in a few left the potential's cell as it was.", "The energies of the metals with a U, and of O₂, F₂ and Cl₂, each have a shift that is fitted to measured formation enthalpies.", "The formation energy leaves out zero-point energy, which matters with so much hydrogen.", "A label such as V1 counts that element's sites, in the structure's order.", "The crystal's structure is within 0.1 Å of space group R-3.", "The formation energy is relative to V's fitted energy, O₂'s fitted energy and H₂ molecules.", "Our list of phases has no other structure of this formula, so none was compared.", "In our tests on oxides, the gap in r²SCAN with a U missed measured ones by 0.5 eV on average, and was about as often too wide as too narrow.", "r²SCAN+U can choose the wrong magnetic order, or give one to a crystal that really has none.", "With a U, an order of the d orbitals can distort a crystal far more than it really does."], "caution": "Some of these results are doubtful; see the notes after them.", "values": {"formation_energy_eV_per_atom": -1.63, "energy_above_hull_meV_per_atom": 0, "band_gap_eV": 1.08, "gap_is_direct": true, "least_direct_gap_eV": 1.08, "density_g_per_cm3": 3.11, "volume_Å3_per_atom": 7.77, "magnetic_order": "ferromagnetic", "kind_of_order_is_decided_in_this_method": true, "net_moment_μB_per_formula_unit": 2.0, "dimensions_of_bonding": 3, "is_polar": false, "nearest_neighbours_Å": {"O–H": 0.98, "V–O": 1.99}, "neighbours": {"V1, V2, V3 and V4": "6 O at 1.99 to 2.07 Å [VO₆ octahedron, angles 86 to 94°]", "O1, O2, O3, O4, O5 and O6": "1 H at 0.98 to 0.99 Å and 2 V at 1.99 to 2.07 Å (V–O–V 137 to 139°)", "H1, H4 and H5": "1 O at 0.98 to 0.99 Å, facing 1 O at 1.83 to 1.86 Å (O–H···O 175 to 179°)", "H2, H3 and H6": "1 O at 0.98 to 0.99 Å, facing 1 O at 1.69 to 1.74 Å (O–H···O 171 to 174°)"}, "shortest_distances_of_other_pairs_Å": {"V–V": 3.78}, "lowest_mixture_of_other_formulas": [{"formula": "VO(OH)", "space_group": "Pnma", "share_of_atoms": 0.571, "formation_energy_eV_per_atom": -2.012, "structure_is_from": "the Materials Project"}, {"formula": "H2O", "space_group": "Cmc2_1", "share_of_atoms": 0.429, "formation_energy_eV_per_atom": -1.094, "structure_is_from": "the Materials Project"}], "energy_above_that_mixture_meV_per_atom": -12}, "structure": {"cell": {"a": 6.546, "b": 6.552, "c": 6.573, "alpha": 109.41, "beta": 109.3, "gamma": 109.49}, "sites": [["V", "1a", 0, 0, 0], ["V", "1e", 0.5, 0.5, 0], ["V", "1f", 0.5, 0, 0.5], ["V", "1g", 0, 0.5, 0.5], ["O", "2i", 0.0193, 0.3213, 0.1908], ["O", "2i", 0.1802, 0.9997, 0.3179], ["O", "2i", 0.1898, 0.3691, 0.6708], ["O", "2i", 0.3195, 0.8222, 0.6365], ["O", "2i", 0.3295, 0.1948, 0.0165], ["O", "2i", 0.3589, 0.6753, 0.1776], ["H", "2i", 0.0509, 0.8647, 0.3139], ["H", "2i", 0.1557, 0.4505, 0.1953], ["H", "2i", 0.193, 0.2432, 0.5402], ["H", "2i", 0.23, 0.6783, 0.0505], ["H", "2i", 0.32, 0.9526, 0.7667], ["H", "2i", 0.4594, 0.204, 0.1539]], "relaxed_in": "r²SCAN+U (U = 1 eV on V)", "before_relaxation": {"source": "a guess, made by putting other elements into another crystal's structure, and relaxing or resizing it with learned potentials", "space_group": "R-3", "cell": {"a": 10.736, "c": 6.593}, "sites": [["V", "3a", 0, 0, 0], ["V", "9e", 0.5, 0, 0], ["O", "18f", 0.0151, 0.1676, 0.1655], ["O", "18f", 0.0473, 0.2613, 0.5824], ["H", "18f", 0.0279, 0.7892, 0.922], ["H", "18f", 0.087, 0.212, 0.6645]]}}, "notes_on_the_results": {"notes": ["The crystal's relaxation began in space group R-3 with 28 atoms in the primitive cell, and didn't keep that symmetry.", "Through its 6 O, each V shares corners with 6 V (V–O–V 137 to 139°).", "Occupations of the d shells' natural orbitals, out of 1 for each spin, with U = 1 eV on V: V3, majority 0.99 × 2, 0.26, 0.22, 0.12 and minority 0.21, 0.19, 0.08, 0.06, 0.05; V2, majority 0.99, 0.98, 0.27, 0.21, 0.14 and minority 0.22, 0.19, 0.10, 0.06, 0.04; V4, majority 0.99, 0.98, 0.26, 0.22, 0.15 and minority 0.21, 0.19, 0.09, 0.06, 0.04; V1, majority 0.99 × 2, 0.26, 0.21, 0.15 and minority 0.21, 0.19, 0.10, 0.06, 0.04.", "The electrons with a U may settle in several states, and this is the lowest that a search found in this cell. The orbitals with a U have less symmetry than the starting structure, and the atoms were free to follow.", "The band gap is direct, at Γ. Both edges of the gap belong to the majority spin."]}, "run_times": {"relaxation_and_ground_state": ["The learned potential PET-OMat, first guess at the structure, which DFT may not use (28 atoms): 14 s on 4 vCPUs (AMD EPYC).", "r²SCAN+U single point (28 atoms, 54 k-points, spin-polarised): 52 s on 4 vCPUs (Intel Xeon).", "r²SCAN+U search for the lowest filling of the orbitals, 3 runs (28 atoms, spin-polarised, light settings): from 29 s (18 k-points) to 6.7 min (3×3×3 k-mesh) on 4 vCPUs (Intel Xeon), summing to 9.7 min.", "r²SCAN+U single point, 6 runs (28 atoms): from 36 s (3×3×3 k-mesh, light settings) to 2.2 min (54 k-points, spin-polarised) on 4 vCPUs (Intel Xeon), summing to 6.9 min.", "r²SCAN+U single point, 49 runs (spin-polarised): from 6 s (28 atoms, 3×3×3 k-mesh, light settings) to 3.7 min (56 atoms, 144 k-points) on 16 vCPUs, summing to 23 min.", "r²SCAN+U relaxation, 6 runs (spin-polarised): from 46 s (28 atoms, 54 k-points, 10 steps) to 4.4 min (56 atoms, 144 k-points, 5 steps) on 16 vCPUs (Intel Xeon), summing to 9.1 min.", "r²SCAN+U single point with band energies, 2 runs (28 atoms, 288 k-points, spin-polarised): 43 s (bands at 7 k-points) and 61 s (bands at 197 k-points) on 16 vCPUs (Intel Xeon).", "Together these used 10 vCPU-hours."]}}